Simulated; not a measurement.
{"formula": "LiCo2F6", "space_group": "P4_2nm", "property": "magnetic ordering temperature, exchange couplings and magnons", "method": {"name": "r²SCAN+U (U = 2.3 eV on Co) fit to collinear orders' energies, with a classical Monte Carlo", "program": "The DFT code and UppASD 6.0.2", "known_error": "On oxides and fluorides with a U it was mostly too low, and came within a quarter of the measured ordering temperature for 7 of 9 in our first test but only 1 of 11 in a second, where it gave 0.1 to 2 times the measured one, and it was far too high for a ferromagnetic iodide."}, "notes": ["The couplings are from the energies of collinear orders, with the relaxed crystal held. 11 runs were made, in cells of up to 36 atoms. The k-meshes have 75 points.", "The magnons are from linear spin-wave theory without anisotropy.", "The Curie–Weiss temperature is much rougher than an ordering temperature, and can have the wrong sign where couplings compete.", "A coupling's neighbours are the number of such pairs that an atom of its first site has, on average.", "With a U the couplings and magnons may still be too strong. Classical spins order too low, which can hide that in the temperature.", "An element's sites are numbered as they come in the structure.", "The remaining notes are on the crystal's structure and ground state.", "In our tests on five chlorides and bromides, the gap in r²SCAN with a U was up to 1.5 eV too narrow. We have tested no fluoride, whose gap may be several eV too narrow.", "r²SCAN+U can choose the wrong magnetic order, or give one to a crystal that really has none.", "With a U, an order of the d orbitals can distort a crystal far more than it really does."], "values": {"neel_temperature_K": 104, "mean_field_temperature_K": 165, "curie_weiss_temperature_K": -124, "model_keeps_the_order": true, "magnon_bandwidth_meV": 30, "fastest_magnon_speed_km_per_s": 6.9, "slowest_magnon_speed_km_per_s": 4.6, "mean_spins_with_what_they_induce_μB": {"Co2": 3.0, "Co1": 4.0}, "chief_couplings": [{"pair": "Co2–Co1", "distance_Å": 3.07, "neighbours": 1, "spins": "parallel", "J_meV": 5.3}, {"pair": "Co2–Co1", "distance_Å": 3.6, "neighbours": 2, "spins": "opposed", "J_meV": -12.9}, {"pair": "Co2–Co1", "distance_Å": 3.6, "neighbours": 2, "spins": "opposed", "J_meV": -6.0}, {"pair": "Co2–Co1", "distance_Å": 5.53, "neighbours": 4, "spins": "parallel", "J_meV": -0.17}]}, "structure": {"cell": {"a": 4.599, "c": 9.215}, "sites": [["Li", "2a", 0, 0, 0], ["Co", "2a", 0, 0, 0.331], ["Co", "2a", 0, 0, 0.6636], ["F", "4c", 0.1946, 0.1946, 0.1699], ["F", "4c", 0.1957, 0.1957, 0.4903], ["F", "4c", 0.2109, 0.2109, 0.8303]], "relaxed_in": "r²SCAN+U (U = 2.3 eV on Co)", "starting_structure": "a guess, made by putting other elements into another crystal's structure, and relaxing or resizing it with learned potentials"}, "ground_state": {"method": "r²SCAN+U", "program": "dft", "energy_above_hull_meV_per_atom": 0, "magnetic_order": "antiferromagnetic"}, "notes_on_the_results": {"notes": ["They are fitted to E = −Σ J e·e over pairs of unit vectors, so a positive J favours parallel spins. There are 7 couplings, out to 5.6 Å, which take in those of longer bonds. Of the couplings, 3 are too small to tell from none, and taken as none. The fit has no separate term for 3 bonds within that reach, the shortest at 5.64 Å, so their couplings are either missing or taken in by others. The fit misses the energies by 0.20 meV per spin, where those energies span 43 meV per spin.", "All of one atom's couplings add up to: Co2 +42.6, Co1 +42.6 meV. In such a sum each counts as positive where it favours this order. In the model, parallel spins lie 38 meV per spin above this order, with the structure held.", "In the model this order is stable against every small turn, so no spiral, canting or other order lies lower.", "With the same couplings, quantum spins that all had one S would have mean-field and Curie–Weiss temperatures (S + 1)/S times as large as these classical ones. But the model's moments differ in size, and if the real spins do too, no such factor holds.", "The remaining notes are on the crystal's structure and ground state.", "The crystal's relaxation began in space group P4_2/mnm with 18 atoms in the primitive cell, and didn't keep that symmetry."]}, "run_times": {"this_property": ["r²SCAN+U single point, 11 runs (36 atoms, 75 k-points, spin-polarised): 9 to 54 s each on 16 vCPUs, summing to 5.3 min.", "UppASD, classical Heisenberg Monte Carlo temperature scan with the model's ground state and spin waves (8 spins and 36 couplings per cell, supercells of some thousands of spins): 23 s on 16 vCPUs (AMD EPYC).", "Together these used 92 vCPU-minutes."]}}